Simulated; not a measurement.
{"formula": "GdAg2CrO4", "space_group": "P-3m1", "property": "refractive index and optical absorption", "method": {"name": "r²SCAN+U by independent particles, moved to HSE06's gap, without excitons, local fields, phonons or spin–orbit coupling", "program": "dft", "known_error": "We have no test on magnets, and in our tests on 54 other crystals with direct gaps over 1.2 eV, it missed the refractive index measured below the gap by 3% on average."}, "notes": ["In a magnet one shift for all transitions is crude, and those within an ion's own shell, which colour many such crystals, are missing. r²SCAN+U misplaces the f levels of Gd, so the transitions from or to them are unreliable.", "The onsets share the error of HSE06's gap. In our tests on 44 magnetic insulators of 3d metals, HSE06 missed the measured gap, mostly an edge of absorption, by 0.7 eV on average, and was usually too wide.", "Coordinates of k are in the reciprocal axes of the conventional cell.", "The remaining notes are on the crystal's structure and ground state.", "In our tests on oxides, the gap in r²SCAN with a U missed measured ones by 0.5 eV on average, and was about as often too wide as too narrow.", "r²SCAN+U can choose the wrong magnetic order, or give one to a crystal that really has none."], "caution": "The crystal's structure or ground state is in some doubt; see the notes after the results.", "values": {"refractive_index_at_long_wavelengths": 2.25, "electronic_permittivity": 5.07, "refractive_index_at_589_nm": 2.35, "refractive_index_at_589_nm_by_polarisation": {"across c": 2.41, "along c": 2.25}, "birefringence_at_long_wavelengths": 0.124, "birefringence_at_589_nm": 0.16, "abbe_number": 16, "onset_of_direct_absorption_at_1_per_μm_eV": 3.51, "onset_above_band_gap_eV": 0.45, "onset_of_direct_absorption_at_10_per_μm_eV": 3.58, "direct_absorption_at_589_nm_per_μm": 0, "efficiency_of_an_ideal_solar_cell_0.5_μm_thick_by_direct_absorption_percent": 1.0}, "structure": {"cell": {"a": 3.292, "c": 12.442}, "sites": [["Ag", "2d", "1/3", "2/3", 0.2628], ["Gd", "1a", 0, 0, 0], ["Cr", "1b", 0, 0, 0.5], ["O", "2d", "1/3", "2/3", 0.0966], ["O", "2d", "1/3", "2/3", 0.4295]], "relaxed_in": "r²SCAN+U (U = 1 eV on Cr)", "starting_structure": "a calculated one from the Open Quantum Materials Database"}, "ground_state": {"method": "r²SCAN+U", "program": "dft", "energy_above_hull_meV_per_atom": 177, "magnetic_order": "ferromagnetic", "kind_of_order_is_decided_in_this_method": false}, "notes_on_the_results": {"notes": ["Every transition is moved up by 1.24 eV, which makes the least direct gap 3.51 eV, as in HSE06. The band gap in HSE06 is 3.06 eV, and without phonons nothing is absorbed between the two.", "The transition across r²SCAN+U's least direct gap, at a point near k = (0, 0.46, 0.42), is weak: its Kane energy 2|p|²/m is 0.28 eV, as a mean over polarisations (0.42 across c and 0.00 along c). The first transition at that point whose mean Kane energy is 1 eV or more lies 1.03 eV higher. But absorption is strong just above that gap, so the transition across the least direct gap doesn't describe the edge.", "Some polarisation reaches 1 per μm at 3.51 eV, and at 3.73 eV all of them do, a spread of 0.21 eV. By axis, it is first reached at 3.51 eV across c and 3.73 eV along c.", "Up to 11 eV, the mean ε₂, smoothed by 0.1 eV, has peaks of 1.5 at 3.7 eV, 8.2 at 5.2 eV and 5.8 at 6.9 eV.", "Sunlight (AM1.5G) offers 1.6 mA/cm² above the band gap of 3.06 eV, of which a film 500 nm thick on a mirror, with no reflection at its front, absorbs 0.4 by direct transitions. With only the radiative loss of a perfect absorber with that gap, a film's efficiency would be 1.0%. With so indirect a gap a real film also absorbs with a phonon's help, as silicon does, and could be far more efficient.", "The remaining notes are on the crystal's structure and ground state.", "The magnetic order is undecided, since the lowest states are too close to rank with confidence.", "The gap depends on the order: in r²SCAN+U and on the same k-points, another state, with opposed spins and no net moment, has a gap that is 0.09 eV wider."]}, "run_times": {"this_property": ["HSE06 single point with band energies (8 atoms, 98 k-points, bands at 6 k-points, spin-polarised): 52 s on 16 vCPUs (Intel Xeon).", "r²SCAN+U single point with independent-particle optics (8 atoms, 576 k-points, 95 bands, k·p interpolation between the k-points, spin-polarised): 81 s on 4 vCPUs (Intel Xeon).", "r²SCAN+U single point with independent-particle optics (8 atoms, 576 k-points, 1 k-point for the optics, 30 empty bands, spin-polarised): 1.8 min on 4 vCPUs (Intel Xeon).", "Together these used 26 vCPU-minutes."]}}